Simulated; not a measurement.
{"formula": "SrY2Se3", "space_group": "Immm", "property": "band gap", "method": {"name": "HSE06, without phonons or spin–orbit coupling", "program": "dft", "known_error": "In our tests HSE06 closed several narrow gaps, of up to 0.3 eV, and an optical one of 0.75 eV. A zero can also be false where the real crystal has a lower symmetry."}, "notes": ["The calculation keeps the crystal's symmetry, so it could miss a gap that needs orbitals or charges to order, or atoms to pair."], "caution": "The crystal's structure or ground state is in some doubt; see the notes after the results.", "values": {"band_gap_eV": 0.0}, "structure": {"cell": {"a": 4.141, "b": 5.897, "c": 12.478}, "sites": [["Sr", "2a", 0, 0, 0], ["Y", "4i", 0, 0, 0.3386], ["Se", "2d", 0.5, 0, 0.5], ["Se", "4j", 0.5, 0, 0.1768]], "relaxed_in": "r²SCAN+rVV10", "starting_structure": "a calculated one from the Alexandria database"}, "ground_state": {"method": "r²SCAN+rVV10", "program": "dft", "energy_above_hull_meV_per_atom": 42, "band_gap_eV": 0.0, "magnetic_order": "none"}, "notes_on_the_results": {"notes": ["The remaining notes are on the crystal's structure and ground state.", "Another structure of this formula, one from OQMD in space group P-3m1, lies 34 meV per atom below the crystal."]}, "run_times": {"this_property": ["HSE06 single point with band energies (6 atoms, 135 k-points, bands at 7 k-points): 18 s on 16 vCPUs (Intel Xeon)."]}}